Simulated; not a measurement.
{"formula": "BaAg", "space_group": "Cmcm", "property": "plasma frequency and Fermi velocity", "method": {"name": "r²SCAN", "program": "The DFT code and BoltzTraP2 26.3.1", "known_error": "In our tests on 28 metals, its plasma frequencies missed the measured ones by 13% in the median and were mostly too high, most of all in the magnets Fe and FeSn, at 1.7 and 2.6 times the measured."}, "notes": ["BoltzTraP2 interpolated the bands from 240 irreducible k-points. The sums over the Fermi surface are at 300 K, without spin–orbit coupling. The plasma frequency is Drude's, unscreened. All electrons are taken to have one mean free path λ, which isn't calculated. Correlations that make electrons heavier are left out."], "values": {"plasma_frequency_eV": 3.71, "rms_fermi_velocity_1e5_m_per_s": 5.04, "resistivity_times_mean_free_path_1e-16_ohm_m2": 18.9, "lowest_plasma_frequency_eV": 2.94, "highest_plasma_frequency_eV": 4.44, "resistivity_times_mean_free_path_along_best_axis_1e-16_ohm_m2": 13.6, "resistivity_times_mean_free_path_along_worst_axis_1e-16_ohm_m2": 29.6}, "structure": {"cell": {"a": 4.69, "b": 12.547, "c": 4.954}, "sites": [["Ba", "4c", 0, 0.1376, 0.25], ["Ag", "4c", 0, 0.4345, 0.25]], "relaxed_in": "r²SCAN", "starting_structure": "a calculated one from the Alexandria database"}, "ground_state": {"method": "r²SCAN", "program": "dft", "energy_above_hull_meV_per_atom": 5, "magnetic_order": "none"}, "notes_on_the_results": {"notes": ["The plasma frequency is 4.44 eV along c, 3.58 along a and 2.94 along b, with a root mean square of 3.71. On their own k-mesh, these sums have 0.75 states per eV and atom at the Fermi level.", "The resistivity times λ is 13.6 × 10⁻¹⁶ Ω m² along c, 19.5 along a and 29.6 along b, with a harmonic mean of 18.9.", "The remaining notes are on the crystal's structure and ground state.", "The crystal lies 5 meV per atom above another structure of this formula, a measured one (COD 2105337) in space group Pnma."]}, "run_times": {"this_property": ["r²SCAN single point with band energies, 3 runs (4 atoms, 320 k-points): from 12 s (bands at 99 k-points) to 21 s (bands at 320 k-points) on 4 vCPUs (AMD EPYC), summing to 47 s.", "BoltzTraP2, band interpolation and Boltzmann transport, 2 runs (4 atoms, 3 bands): 3 s (99 irreducible k-points) and 4 s (240 irreducible k-points) on 4 vCPUs (AMD EPYC).", "Together these used 3.6 vCPU-minutes."]}}